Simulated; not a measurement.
{"formula": "Ca3GaAs3", "space_group": "Pnma", "property": "spin–orbit splittings at the band edges", "method": {"name": "r²SCAN with spin–orbit coupling", "program": "dft", "known_error": "In our tests on 11 semiconductors with no atom heavier than tellurium, r²SCAN's split-off energies were typically 5% under the measured ones (in Carrier and Wei, arXiv:cond-mat/0403409), while its gaps are usually too narrow, and its spin splittings have had only one test against measurement (Sakano et al., arXiv:1205.3005)."}, "notes": ["The bands, and so the gap, were made self-consistent with spin–orbit coupling, with no atom moved.", "The crystal has an inversion, which with time reversal keeps every level twofold, so no band's spins are split."], "caution": "Some of these results are doubtful; see the notes after them.", "values": {"r²SCAN_gap_without_the_coupling_eV": 0.74, "r²SCAN_gap_with_the_coupling_eV": 0.68, "valence_top_at": "Γ", "conduction_bottom_at": "Γ", "valence_spin_splitting_meV": 0, "valence_spin_splitting_coefficient_α_eV_Å": 0, "conduction_spin_splitting_meV": 0, "conduction_spin_splitting_coefficient_α_eV_Å": 0}, "structure": {"cell": {"a": 12.216, "b": 4.192, "c": 13.42}, "sites": [["Ca", "4c", 0.0647, 0.25, 0.1084], ["Ca", "4c", 0.2733, 0.25, 0.2847], ["Ca", "4c", 0.3526, 0.25, 0.9991], ["Ga", "4c", 0.0625, 0.25, 0.7025], ["As", "4c", 0.0421, 0.25, 0.3506], ["As", "4c", 0.1057, 0.25, 0.8864], ["As", "4c", 0.2483, 0.25, 0.6225]], "relaxed_in": "r²SCAN", "starting_structure": "a calculated one from the Materials Project"}, "ground_state": {"method": "r²SCAN", "program": "dft", "energy_above_hull_meV_per_atom": 0, "magnetic_order": "none"}, "notes_on_the_results": {"notes": ["Without the coupling, the valence edge at Γ has three levels within 401 meV. With it, the second pair of levels there lies 154 meV lower than the first, and the third 504 meV lower. The closest fit to one threefold level has a split-off energy of 257 meV. That doesn't count as a value, since levels so far apart may be unrelated, and fit by chance.", "Without the coupling, the conduction edge at Γ has three levels within 201 meV. With it, the second pair of levels there lies 12 meV higher than the first, and the third 202 meV higher. The closest fit to one threefold level has a split-off energy of 9.5 meV. That doesn't count as a value, since unrelated levels can fit so small an energy by chance.", "The remaining notes are on the crystal's structure and ground state.", "At its size, the gap in r²SCAN is typically 20 to 40% too narrow, by our tests, and can be under half the real one."]}, "run_times": {"this_property": ["r²SCAN+SOC single point with band energies (28 atoms, 24 k-points, with a search for the band edges over many further k-points): 71 s on 16 vCPUs (AMD EPYC)."]}}